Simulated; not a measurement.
{"formula": "AlCrSnO6", "space_group": "P4_2nm", "property": "lattice thermal conductivity", "of": {"temperature_K": 300}, "method": {"name": "the phonons' Boltzmann equation with three-phonon, four-phonon and isotope scattering but none by electrons or spins, and wave-like tunnelling between branches, on forces from r²SCAN+U", "program": "The DFT code, phono3py 4.13 and FourPhonon 1.3, with our own scripts for the force constants", "known_error": "In our test of r²SCAN near 300 K on 44 crystals that are bonded in three dimensions, it lay typically 13% above single crystals' measured values and 50% above polycrystals', and one in ten was off by a factor of 2. None of those was a metal or a magnet, or held hydrogen."}, "notes": ["The conductivity is a mean over directions, for the perfect lattice as it is at 0 K, whether or not that survives to this temperature.", "The force constants were fitted to the forces in 76 randomly displaced supercells, without the long-range forces of Born charges, which need a gap.", "The forces are those of the ferromagnetic state that was calculated, at 0 K. Heat that the spins carry is left out, and so is their scattering of phonons. That scattering would lower the lattice's part, above all where the spins are disordered.", "The strongest bonds set the cubic forces' share, which says little of a loosely held atom.", "The carriers' medians are weighted by the heat that each mode carries, and that of the free path needn't be the product of the other two. These medians follow whichever modes still carry the heat, so more scattering can raise them.", "Branches are counted from the lowest at each wavevector.", "The phonons' mesh has 405 wavevectors, and a listed mode's share of the heat is that of all its equivalent wavevectors together. The modes nearest Γ also stand for the longer waves that the mesh misses, so their shares, and those of the lowest frequencies, depend on the mesh.", "Tunnelling between branches is in the conductivity, and is left out of the shares of the heat and of the medians.", "The crystal is taken as perfectly ordered, and any mixing of its elements on one kind of site, as in a solid solution, would usually lower the conductivity, and greatly if their masses differ widely.", "The heat capacity and the diffusivity too are the vibrations' alone.", "The supercells' electrons are smeared by 0.2 eV, which weakens any anomaly that comes from the Fermi surface.", "Wavevectors q are in the reciprocal axes of the conventional cell.", "The values leave out spin–orbit coupling.", "The remaining notes are on the crystal's structure and ground state.", "r²SCAN+U can choose the wrong magnetic order, or give one to a crystal that really has none."], "caution": "Some of these results are doubtful; see the notes after them.", "values": {"conductivity_W_per_m_K": 10, "conductivity_by_axis_W_per_m_K": {"a": 9.7, "b": 9.7, "c": 11}, "isotopically_pure_conductivity_W_per_m_K": 10, "conductivity_in_100_nm_grains_W_per_m_K": 6.4, "conductivity_by_axis_within_one_100_nm_grain_W_per_m_K": {"a": 6.7, "b": 6.7, "c": 5.9}, "frequency_below_which_heat_is_carried_in_100_nm_grains_cm-1": {"50%": 116, "90%": 301}, "percent_of_heat_by_the_lowest_three_branches_in_100_nm_grains": 56, "lattice_thermal_diffusivity_mm2_per_s": 3.4, "isochoric_heat_capacity_MJ_per_m3_K": 2.96, "heat_carriers": {"median_free_path_nm": 39, "median_speed_km_per_s": 4.1, "median_lifetime_ps": 8.2, "percent_of_heat_capacity_that_carries_half_the_heat": 0.63}, "frequency_below_which_heat_is_carried_cm-1": {"50%": 89, "90%": 236}, "percent_of_heat_by_frequency_cm-1": {"0 to 50": 19, "50 to 100": 40, "100 to 150": 19, "150 to 200": 9, "200 to 250": 4, "250 to 300": 3, "300 to 350": 3, "over 350": 4}, "percent_of_heat_by_branch": {"1": 26, "2": 20, "3": 23, "4": 4, "5": 8, "6": 3, "7 to 54": 15}, "modes_that_carry_the_most_heat": [{"branch": 3, "at": "q = (0, 0, 1/5)", "equivalent_wavevectors": 2, "frequency_cm-1": 68, "speed_km_per_s": 8.9, "lifetime_ps": 41, "percent_of_heat": 6.3}, {"branch": 3, "at": "q = (1/9, 0, 1/5)", "equivalent_wavevectors": 8, "frequency_cm-1": 90, "speed_km_per_s": 7.4, "lifetime_ps": 15, "percent_of_heat": 6.2}, {"branch": 1, "at": "q = (1/9, 0, 0)", "equivalent_wavevectors": 4, "frequency_cm-1": 38, "speed_km_per_s": 4.5, "lifetime_ps": 66, "percent_of_heat": 6.1}, {"branch": 3, "at": "q = (1/9, 0, 0)", "equivalent_wavevectors": 4, "frequency_cm-1": 60, "speed_km_per_s": 6.8, "lifetime_ps": 20, "percent_of_heat": 4.2}, {"branch": 1, "at": "q = (1/9, 0, 1/5)", "equivalent_wavevectors": 8, "frequency_cm-1": 49, "speed_km_per_s": 4.1, "lifetime_ps": 26, "percent_of_heat": 3.3}, {"branch": 1, "at": "q = (0, 0, 1/5)", "equivalent_wavevectors": 2, "frequency_cm-1": 35, "speed_km_per_s": 4.5, "lifetime_ps": 68, "percent_of_heat": 2.8}, {"branch": 2, "at": "q = (0, 0, 1/5)", "equivalent_wavevectors": 2, "frequency_cm-1": 35, "speed_km_per_s": 4.5, "lifetime_ps": 68, "percent_of_heat": 2.8}, {"branch": 2, "at": "q = (1/9, 0, 1/5)", "equivalent_wavevectors": 8, "frequency_cm-1": 61, "speed_km_per_s": 5.2, "lifetime_ps": 13, "percent_of_heat": 2.7}], "heat_capacity_weighted_anharmonic_linewidth_percent_of_frequency": 1.7, "cubic_forces_at_classical_thermal_displacements_percent_of_harmonic": 15, "four_phonon_percent_of_heat_carrying_phonons_scattering": 3, "tunnelling_percent_of_conductivity": 5}, "structure": {"cell": {"a": 4.502, "c": 8.921}, "sites": [["Al", "2a", 0, 0, 0], ["Cr", "2a", 0, 0, 0.3314], ["Sn", "2a", 0, 0, 0.6656], ["O", "4c", 0.1824, 0.1824, 0.1677], ["O", "4c", 0.2032, 0.2032, 0.4877], ["O", "4c", 0.2086, 0.2086, 0.8428]], "relaxed_in": "r²SCAN+U (U = 1 eV on Cr)", "starting_structure": "a calculated one from the Alexandria database"}, "ground_state": {"method": "r²SCAN+U", "program": "dft", "energy_above_hull_meV_per_atom": 117, "magnetic_order": "ferromagnetic", "kind_of_order_is_decided_in_this_method": false}, "notes_on_the_results": {"notes": ["In r²SCAN+U the crystal has no gap, or one of under 0.1 eV. Heat that electrons carry, which is most of a good metal's, is left out, and so is their scattering of phonons. In our test, InAs, InSb and black phosphorus, whose calculated gaps are under 0.1 eV, came within 13% of their measured conductivities. Cu, TiC and θ-TaN came within 15% of the lattice's part in published calculations that have that scattering, but W was 4 times as high. Al was about 2 to 3.5 times as high as published even without it. TiN, HfN, TaC and NbC, which were checked for their high values, were 4 to 9 times as high as published lattice parts.", "The conductivity would be 3% higher without four-phonon scattering, and unchanged in the relaxation-time approximation.", "Our own correction for the longest sound waves, which phono3py's mesh samples poorly, gives 16% of the conductivity.", "The grains' walls are taken to scatter every phonon. The conductivity in grains includes 0.51 W/(m K) of tunnelling, which was calculated again with the walls' scattering added to the modes' widths. The values by axis within one grain include tunnelling.", "Tunnelling isn't calculated again for the mean values without four-phonon scattering and with one isotope of each element, but is held at 0.50 W/(m K).", "By the fitted force constants, the lowest optical mode at Γ is 112 cm⁻¹, moving the atoms mostly perpendicular to c, with 77% of its kinetic energy on Sn and 16% on Cr; and the lowest mode of the waves that double the cell, at Z, is 75 cm⁻¹, moving the atoms mostly perpendicular to c, with 58% of its kinetic energy on Sn, 18% on Cr and 17% on O. A mode can be low because its atoms are heavy, so these shares needn't show which atom is held most loosely.", "A separate calculation of its harmonic spectrum, by frozen waves, found no imaginary mode at its own wavevectors.", "The remaining notes are on the crystal's structure and ground state.", "The magnetic order is undecided, since the lowest states are too close to rank with confidence.", "The crystal comes out as a metal with its U, which suits insulators: a U favours moments, and an order of charges or orbitals that would open a gap can be missed."]}, "run_times": {"this_property": ["Drawing of randomly displaced supercells: 3 s on 4 vCPUs (AMD EPYC).", "r²SCAN+U single point, 82 runs (spin-polarised): from 64 s (54 atoms, 36 k-points) to 11 min (90 atoms, 4×4×4 k-mesh) on 16 vCPUs (Intel Xeon), summing to 4.3 h.", "phono3py and FourPhonon, phonon Boltzmann transport with three-phonon scattering and randomly sampled four-phonon processes, after a fit of force constants to given forces (18 atoms, 405 three-phonon q-points): 2.7 min on 16 vCPUs (Intel Xeon).", "Together these used 70 vCPU-hours."]}}